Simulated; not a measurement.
{"formula": "Cu3TaTeS3", "space_group": "R3m", "property": "lattice thermal conductivity", "of": {"temperature_K": 600}, "method": {"name": "the phonons' Boltzmann equation with three-phonon, four-phonon and isotope scattering, and wave-like tunnelling between branches, on forces from r²SCAN", "program": "The DFT code, phono3py 4.13 and FourPhonon 1.3, with our own scripts for the force constants", "known_error": "In our test of r²SCAN near 300 K on 7 crystals with such strongly damped phonons, it was typically a factor of 1.4 from the measured value, and mostly too low."}, "notes": ["Te and S are ordered here on sites with like surroundings, over which a real sample may mix them at random. The conductivity is the ordered model's. Scattering by disorder is left out, so the disordered alloy's may be several times lower, above all where it mixes unlike masses.", "The conductivity is a mean over directions, for the perfect lattice as it is at 0 K, whether or not that survives to this temperature.", "The force constants were fitted to the forces in 170 randomly displaced supercells, with Born charges found by perturbation theory with r²SCAN.", "The strongest bonds set the cubic forces' share, which says little of a loosely held atom.", "The carriers' medians are weighted by the heat that each mode carries, and that of the free path needn't be the product of the other two. These medians follow whichever modes still carry the heat, so more scattering can raise them.", "Branches are counted from the lowest at each wavevector.", "The phonons' mesh has 1,701 wavevectors, and a listed mode's share of the heat is that of all its equivalent wavevectors together. The modes nearest Γ also stand for the longer waves that the mesh misses, so their shares, and those of the lowest frequencies, depend on the mesh. The four-phonon rates are sampled at random, so the lifetime and share of a mode that is scattered mostly that way can be far off.", "Tunnelling between branches is in the conductivity, and is left out of the shares of the heat and of the medians.", "Wavevectors q are in the reciprocal axes of the conventional cell.", "The values leave out spin–orbit coupling.", "The remaining notes are on the crystal's structure and ground state.", "r²SCAN puts Cu's and Ag's filled d levels too high, so such a compound's gap is typically 0.6 to 1.1 eV too narrow, and can close."], "caution": "Some of these results are doubtful; see the notes after them.", "values": {"conductivity_W_per_m_K": 2.0, "conductivity_by_axis_W_per_m_K": {"a": 2.0, "b": 2.0, "c": 2.0}, "isotopically_pure_conductivity_W_per_m_K": 2.0, "conductivity_in_100_nm_grains_W_per_m_K": 1.4, "frequency_below_which_heat_is_carried_in_100_nm_grains_cm-1": {"50%": 44, "90%": 64}, "percent_of_heat_by_the_lowest_three_branches_in_100_nm_grains": 95, "lattice_thermal_diffusivity_mm2_per_s": 1.1, "isochoric_heat_capacity_MJ_per_m3_K": 1.84, "heat_carriers": {"median_free_path_nm": 29, "median_speed_km_per_s": 2.0, "median_lifetime_ps": 15, "percent_of_heat_capacity_that_carries_half_the_heat": 0.94}, "frequency_below_which_heat_is_carried_cm-1": {"50%": 41, "90%": 61}, "percent_of_heat_by_frequency_cm-1": {"0 to 20": 18, "20 to 30": 16, "30 to 40": 14, "40 to 50": 24, "50 to 60": 16, "60 to 70": 7, "over 70": 4}, "percent_of_heat_by_branch": {"1": 28, "2": 33, "3": 35, "4": 2, "5": 1, "6": 0, "7 to 24": 1}, "modes_that_carry_the_most_heat": [{"branch": 3, "at": "q = (1/9, 0, 0)", "equivalent_wavevectors": 6, "frequency_cm-1": 19, "speed_km_per_s": 3.6, "lifetime_ps": 54, "percent_of_heat": 5.4}, {"branch": 2, "at": "q = (1/9, 0, 0)", "equivalent_wavevectors": 6, "frequency_cm-1": 13, "speed_km_per_s": 2.4, "lifetime_ps": 48, "percent_of_heat": 2.2}, {"branch": 3, "at": "q = (1/9, 1/9, 1/7)", "equivalent_wavevectors": 12, "frequency_cm-1": 39, "speed_km_per_s": 3.4, "lifetime_ps": 16, "percent_of_heat": 2.1}, {"branch": 3, "at": "q = (0, 0, 1/7)", "equivalent_wavevectors": 2, "frequency_cm-1": 18, "speed_km_per_s": 3.5, "lifetime_ps": 59, "percent_of_heat": 2.0}, {"branch": 3, "at": "q = (1/9, 0, 1/7)", "equivalent_wavevectors": 6, "frequency_cm-1": 29, "speed_km_per_s": 3.7, "lifetime_ps": 20, "percent_of_heat": 1.9}, {"branch": 3, "at": "q = (0, 1/9, 1/7)", "equivalent_wavevectors": 6, "frequency_cm-1": 27, "speed_km_per_s": 3.5, "lifetime_ps": 21, "percent_of_heat": 1.8}, {"branch": 1, "at": "q = (1/9, 0, 0)", "equivalent_wavevectors": 6, "frequency_cm-1": 11, "speed_km_per_s": 2.1, "lifetime_ps": 49, "percent_of_heat": 1.8}, {"branch": 2, "at": "q = (0, 1/9, 1/7)", "equivalent_wavevectors": 6, "frequency_cm-1": 18, "speed_km_per_s": 2.4, "lifetime_ps": 40, "percent_of_heat": 1.6}], "heat_capacity_weighted_anharmonic_linewidth_percent_of_frequency": 5.8, "that_linewidth_without_four_phonon_scattering_percent": 3.0, "cubic_forces_at_classical_thermal_displacements_percent_of_harmonic": 27, "four_phonon_percent_of_heat_carrying_phonons_scattering": 17, "tunnelling_percent_of_conductivity": 4}, "structure": {"cell": {"a": 8.073, "c": 9.37}, "sites": [["Cu", "9b", 0.1631, 0.8369, 0], ["Ta", "3a", 0, 0, 0.1708], ["Te", "3a", 0, 0, 0.4526], ["S", "9b", 0.1788, 0.8212, 0.7524]], "relaxed_in": "r²SCAN", "starting_structure": "a calculated one, made by putting other elements into a structure from the Materials Project or the Crystallography Open Database and relaxing it with the learned potential PET-OMat"}, "ground_state": {"method": "r²SCAN", "program": "dft", "energy_above_hull_meV_per_atom": 0, "magnetic_order": "none"}, "notes_on_the_results": {"notes": ["The conductivity would be 22% higher without four-phonon scattering, and 1% lower in the relaxation-time approximation.", "Our own correction for the longest sound waves, which phono3py's mesh samples poorly, gives 9% of the conductivity.", "The grains' walls are taken to scatter every phonon. The conductivity in grains includes 0.09 W/(m K) of tunnelling, which was calculated again with the walls' scattering added to the modes' widths.", "Tunnelling isn't calculated again for the mean values without four-phonon scattering and with one isotope of each element, but is held at 0.09 W/(m K).", "By the fitted force constants, the lowest optical mode at Γ is 79 cm⁻¹, with 63% of its kinetic energy on Cu and 27% on Te; and the lowest mode of the waves that double the cell, at q = (1/2, 0, 1/2), is 42 cm⁻¹, with 35% of its kinetic energy on Ta, 33% on Cu, 16% on S and 16% on Te. A mode can be low because its atoms are heavy, so these shares needn't show which atom is held most loosely.", "At 600 K its phonons are strongly damped. Heat then also shifts their frequencies, which is left out, and can change the value by a third or more.", "A separate calculation of its harmonic spectrum, by frozen waves, found no imaginary mode at its own wavevectors."]}, "run_times": {"this_property": ["Drawing of randomly displaced supercells: 1 s on 4 vCPUs (AMD EPYC).", "r²SCAN single point, 72 runs: from 8 s (40 atoms, 2×2×2 k-mesh) to 18 s (40 atoms, 12 k-points) on 16 vCPUs (AMD EPYC), summing to 15 min.", "r²SCAN single point, 102 runs: from 14 s (24 atoms, 2×2×2 k-mesh) to 35 s (32 atoms, 12 k-points) on 4 vCPUs (AMD EPYC), summing to 42 min.", "r²SCAN DFPT permittivity and Born charges with their ground state (8 atoms, 108 k-points, further k-points of its own for the field's response): 18 s on 16 vCPUs (AMD EPYC).", "phono3py and FourPhonon, phonon Boltzmann transport with three-phonon scattering and randomly sampled four-phonon processes, after a fit of force constants to given forces (8 atoms, 1,701 three-phonon q-points): 3.3 min on 16 vCPUs (AMD EPYC).", "Together these used 7.7 vCPU-hours."]}}